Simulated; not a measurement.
{"formula": "ScPtZn3", "space_group": "Pm-3m", "property": "optical response and colour of a metal", "method": {"name": "r²SCAN", "program": "dft", "known_error": "In our tests on 21 metals, its reflectance near 633 nm missed the measured one by 4 percentage points in the median, but by 19 to 28 in copper, TiN and AuAl₂, and in an earlier test by 38 in VN."}, "notes": ["The spectrum is that of independent particles, without local fields or spin–orbit coupling. The free electrons' damping isn't calculated, but taken as 0.1 eV. The transitions between bands are smeared by 0.1 eV, and their lifetimes, which would smooth peaks and dips, are left out.", "A reflectance is a flat surface's at normal incidence, and the colour is that of its mirror reflection in daylight. They and ε are means over polarisations. The film is free-standing and has that mean ε, and the sunlight is AM1.5G. The sphere is far smaller than the wavelength, and a value for a range is a mean over photon energy. The dip is the lowest clear local minimum from 390 to 750 nm, and its place is only rough.", "The lowest plasmon is taken as the first energy at which ε₁ rises through zero with an ε₂ under 2, or under 5 if that zero is sharp. The strongest peak of energy loss can lie far higher. Over 8 eV ε₁ often grazes zero, so the plasmon can be many eV wide, and another zero could have counted. Its energy hasn't been tested against measurement."], "values": {"unscreened_plasma_energy_of_free_electrons_eV": 3.17, "lowest_plasmon_eV": 14.06, "interband_onset_eV": null, "reflectance_percent": {"450 nm": 42, "550 nm": 50, "633 nm": 56, "650 nm": 57}, "permittivity_at_633_nm": {"ε1": -4.8, "ε2": 14}, "dip_in_reflectance": {"wavelength_nm": 420, "reflectance_percent": 37}, "interband_ε2": {"0.5 eV": 124, "0.75 eV": 51, "1 eV": 24, "1.25 eV": 27, "1.5 eV": 25, "2 eV": 14, "3 eV": 9.5, "5 eV": 8.3}, "plasmonic_quality_−ε1/ε2_at_633_nm": 0.35, "colour_CIELAB": {"L*": 76, "a*": 1, "b*": 9, "C*": 9}, "sunlight_absorbed_by_an_opaque_piece_percent": 41, "daylight_through_a_10_nm_film_percent": 34, "absorption_of_a_small_sphere_in_water_um2_per_um3": {"400 to 700 nm": 22, "700 to 1350 nm": 5.7}, "mean_interband_ε2_from_800_to_2500_nm": 42}, "structure": {"cell": {"a": 6.217}, "sites": [["Sc", "3c", 0, 0.5, 0.5], ["Pt", "3d", 0.5, 0, 0], ["Zn", "1b", 0.5, 0.5, 0.5], ["Zn", "8g", 0.2188, 0.2188, 0.2188]], "relaxed_in": "r²SCAN", "starting_structure": "a calculated one from the Alexandria database"}, "ground_state": {"method": "r²SCAN", "program": "dft", "energy_above_hull_meV_per_atom": 17, "magnetic_order": "none"}, "notes_on_the_results": {"notes": ["The mean ε₁ first rises through zero at 2.81 eV, but with an ε₂ of 9.1 that is too damped to count as a plasmon. The lowest zero that is sharp, or has little loss, is the plasmon at 14.06 eV.", "Up to 8 eV, the mean ε₂ of the transitions between bands has local peaks of 14 at 3.9 eV and 10 at 5.2 eV. It is already over 1 at 0.3 eV, the lowest energy that is looked at, so no onset is given. A clear window, in which it stays under 1 just above the plasmon, is looked for only where the plasmon lies under 5 eV.", "Between 0.5 and 5 eV, a small sphere of it in water absorbs with its most prominent peak at 4.70 eV, where its cross-section for each volume is 66 μm² per μm³ and ε is −1.1 + 6.8i. The sphere's plasmon needs ε₁ near −3.5 and a small ε₂."]}, "run_times": {"this_property": ["r²SCAN single point with independent-particle optics (15 atoms, 256 k-points, 203 bands, k·p interpolation between the k-points): 93 s on 4 vCPUs (AMD EPYC)."]}}